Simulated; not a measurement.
{"formula": "K3AlF6", "space_group": "I4/m", "property": "relaxed structure and ground state", "method": {"name": "vdW-DF3-opt2", "program": "VASP 6.6.1", "in_general": "The crystal is relaxed with density functional theory in VASP, a plane-wave PAW code, using vdW-DF3-opt2, a nonlocal van der Waals functional, with spin. DFT starts from a learned potential's guess (PET-MAD or PET-OMat) where that lies near the starting structure, and from the starting structure too where the guess goes far. A few collinear magnetic orders are tried wherever a moment survives, and the relaxation keeps the starting symmetry unless such an order lowers it. All this is at 0 K, for perfectly ordered crystals, without zero-point energy, spin–orbit coupling or a Hubbard U. VASP gives the energies, forces and stresses, and our own optimiser moves the atoms and the cell, with the stress corrected for the finite cutoff.", "caveats": ["This is β-K₃AlF₆, which is stable only when hot. The form at room temperature is a far larger superstructure, with other rotations of the AlF₆ octahedra."]}, "values": {"volume_Å3_per_atom": 15.08, "density_g_per_cm3": 2.84, "formation_energy_eV_per_atom": -3.332, "band_gap_eV": 6.62, "least_direct_gap_eV": 6.62, "magnetic_order": "none"}, "structure": {"cell": {"a": 13.264, "c": 8.574}, "sites": [["K", "2a", 0, 0, 0], ["K", "4d", 0, 0.5, 0.25], ["K", "8h", 0.2373, 0.4119, 0], ["K", "16i", 0.106, 0.2152, 0.2261], ["Al", "2b", 0, 0, 0.5], ["Al", "8h", 0.0923, 0.6956, 0], ["F", "4e", 0, 0, 0.2893], ["F", "8h", 0.0395, 0.3481, 0], ["F", "8h", 0.0455, 0.8235, 0], ["F", "8h", 0.136, 0.5679, 0], ["F", "8h", 0.222, 0.745, 0], ["F", "8h", 0.3752, 0.5621, 0], ["F", "16i", 0.0939, 0.6977, 0.214]], "relaxed_in": "vdW-DF3-opt2", "starting_structure": "a calculated one from the Materials Project", "before_relaxation": {"space_group": "I4/m", "cell": {"a": 13.239, "c": 8.56}, "sites": [["K", "2a", 0, 0, 0], ["K", "4d", 0, 0.5, 0.25], ["K", "8h", 0.2368, 0.412, 0], ["K", "16i", 0.1064, 0.2148, 0.226], ["Al", "2b", 0, 0, 0.5], ["Al", "8h", 0.0927, 0.6957, 0], ["F", "4e", 0, 0, 0.2902], ["F", "8h", 0.0385, 0.3467, 0], ["F", "8h", 0.0479, 0.8236, 0], ["F", "8h", 0.1353, 0.5682, 0], ["F", "8h", 0.2222, 0.7432, 0], ["F", "8h", 0.3762, 0.5618, 0], ["F", "16i", 0.0942, 0.6976, 0.2126]]}}, "notes_on_the_results": {"notes": ["Relaxed K₃AlF₆: space group I4/m, 50 atoms in the primitive cell, 15.08 Å³ per atom, 2.84 g/cm³", "Neighbours: K1 has 6 F (4 at 2.42 and 2 at 2.48 Å) [KF₆ octahedron]. K2 has 12 F (4 at 2.92, 4 at 2.94 and 4 at 2.99 Å) [KF₁₂ cuboctahedron]. K3 has 7 F at 2.47 to 2.76 Å [distorted KF₇ pentagonal bipyramid]. K4 has 11 F at 2.70 to 3.23 Å. Al1 and Al2 have 6 F at 1.79 to 1.85 Å [AlF₆ octahedron]. F1 and F4 have 1 Al at 1.79 to 1.81 Å and 5 K (1 at 2.47 to 2.48 and 4 at 2.94 to 3.23 Å). F2 and F5 have 1 Al at 1.84 Å and 5 K at 2.53 to 3.10 Å. F3 and F7 have 1 Al at 1.81 to 1.84 Å and 5 K (1 at 2.42 to 2.51 and 4 at 2.84 to 3.11 Å). F6 has 1 Al at 1.85 Å and 4 K (2 at 2.70 and 2 at 2.71 Å). The shortest K–Al distance is 3.47 Å and K–K 3.54 Å.", "Formation energy: −3.332 eV per atom, from bcc K (space group Im-3m), fcc Al (space group Fm-3m) and F₂ molecules.", "Magnetism: no moments survive from a start with parallel spins.", "Band gap (vdW-DF3-opt2): 6.62 eV, direct, at Γ."]}, "run_times": {"this_calculation": ["The learned potential PET-MAD, first guess at the structure, which DFT may not use (50 atoms): 13 s on 4 vCPUs (Intel Xeon).", "VASP, vdW-DF3-opt2 single point, 2 runs (50 atoms): 4.0 min (32 k-points) and 4.4 min (3×3×3 k-mesh, spin-polarised, light settings) on 32 vCPUs (AMD EPYC).", "The learned potential PET-OMat, finite-difference Hessian to precondition DFT's relaxation (50 atoms): 11 s on 4 vCPUs (Intel Xeon).", "VASP, vdW-DF3-opt2 relaxation (50 atoms, 3×3×3 k-mesh, 3 steps): 7.8 min on 32 vCPUs (AMD EPYC).", "VASP, vdW-DF3-opt2 single point with band energies (50 atoms, 3×3×3 k-mesh, bands at 42 k-points): 11 min on 32 vCPUs (AMD EPYC).", "Together these used 14 vCPU-hours."]}}